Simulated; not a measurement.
{"formula": "Ca3Pd3Sn8", "space_group": "C2/m", "property": "Mössbauer parameters", "of": {"nucleus": "119Sn"}, "method": {"name": "r²SCAN", "program": "dft", "known_error": "In our tests its isomer shifts missed 27 measured ones by 0.12 mm/s on average, and its splittings were typically a quarter off, and too large for tin(II)."}, "notes": ["The parameters are for atoms at rest. Velocities are for the γ ray of 23.87 keV. The splitting has the sign of eQVzz, for the excited level's tabulated quadrupole moment Q of −132 mb (Stone, IAEA, INDC(NDS)-0833, 2021). A site's number counts its element's sites in the structure's order.", "The isomer shift is against CaSnO₃ or SnO₂, from the density at the nucleus by a straight line that is fitted to the measured shifts of 27 sites. How well it ranks similar crystals hasn't been tested.", "Spin–orbit coupling is left out, which can move the gradients at and beside Sn. In our tests it moved some heavy elements' by next to nothing, and Bi's in Bi₂Se₃ by over half.", "Where the asymmetry is near 1, the signs and Vzz's axis say little.", "The remaining notes are on the crystal's structure and ground state.", "r²SCAN puts grey tin, the reference for Sn, about 0.1 eV per atom too far below white tin, the metal (against the real difference in Mehl et al., arXiv:2010.07168). So a metal's formation energy can be about 0.1 eV too high for each Sn atom, as our fit to measured intermetallics also finds, with a wide scatter. That changes its energy above the hull only where elemental Sn is a competing phase."], "values": {"sites": {"Sn1": {"isomer_shift_mm_per_s": 2.43, "quadrupole_splitting_mm_per_s": 0.82, "Vzz_1e21_V_per_m2": -8.64, "asymmetry": 0.95, "Vzz_axis": "at 75° to its shortest bond (to Pd)"}, "Sn2": {"isomer_shift_mm_per_s": 2.02, "quadrupole_splitting_mm_per_s": 1.18, "Vzz_1e21_V_per_m2": -14.0, "asymmetry": 0.37, "Vzz_axis": "at 65° to its shortest bond (to Pd)"}, "Sn3": {"isomer_shift_mm_per_s": 2.18, "quadrupole_splitting_mm_per_s": -0.36, "Vzz_1e21_V_per_m2": 4.2, "asymmetry": 0.54, "Vzz_axis": "at 59° to its shortest bond (to Pd)"}, "Sn4": {"isomer_shift_mm_per_s": 2.41, "quadrupole_splitting_mm_per_s": 1.28, "Vzz_1e21_V_per_m2": -15.3, "asymmetry": 0.22, "Vzz_axis": "along a (towards a neighbouring Pd)"}}, "mean_isomer_shift_mm_per_s": 2.26}, "structure": {"cell": {"a": 16.655, "b": 4.982, "c": 10.008, "beta": 125.98}, "sites": [["Ca", "2a", 0, 0, 0], ["Ca", "4i", 0.2873, 0, 0.3051], ["Pd", "2c", 0, 0, 0.5], ["Pd", "4i", 0.3494, 0, 0.6866], ["Sn", "4i", 0.1428, 0, 0.8523], ["Sn", "4i", 0.1471, 0, 0.4321], ["Sn", "4i", 0.3493, 0, 0.9509], ["Sn", "4i", 0.4952, 0, 0.3315]], "relaxed_in": "r²SCAN", "starting_structure": "a calculated one from the Alexandria database"}, "ground_state": {"method": "r²SCAN", "program": "dft", "energy_above_hull_meV_per_atom": 96, "magnetic_order": "none"}, "notes_on_the_results": {"notes": ["By Löwdin's projections, Sn1's valence shell holds 1.53 s and 2.57 p electrons, of which the p orbital along the axis of Vzz holds 0.94 electrons, and the two across it 0.82 each on average; Sn2's valence shell holds 1.47 s and 2.87 p electrons, of which the p orbital along the axis of Vzz holds 1.12 electrons, and the two across it 0.87 each on average; Sn4's valence shell holds 1.52 s and 2.58 p electrons, of which the p orbital along the axis of Vzz holds 0.98 electrons, and the two across it 0.80 each on average. These counts move charge from anions to cations, so they compare only between sites with like neighbours, and to about 0.03 electron. In our tests such counts followed large changes of a gradient, but not always those of about 10%. In a few test crystals an s electron was worth about +3.6 mm/s of shift, and a p electron −0.4."]}, "run_times": {"this_property": ["r²SCAN single point with electric field gradients, 2 runs (14 atoms): 23 s (288 k-points) and 28 s (640 k-points) on 16 vCPUs (Intel Xeon).", "r²SCAN single point (14 atoms, 288 k-points): 39 s on 16 vCPUs (Intel Xeon).", "Together these used 24 vCPU-minutes."]}}